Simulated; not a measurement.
{"formula": "MgGeIrO6", "space_group": "P-31c", "property": "Mössbauer parameters", "of": {"nucleus": "193Ir"}, "method": {"name": "r²SCAN", "program": "dft", "known_error": "These runs use the DFT code's usual PAW data, as the ground state did."}, "notes": ["The hyperfine field rests on the calculated magnetic order, leaves out its orbital and dipolar parts, which can be as large, and isn't given as a value. It has hardly been tested at this nucleus, and may be several times off.", "Spin–orbit coupling is left out, which can move the gradients at and beside Ir. In our tests it moved some heavy elements' by next to nothing, and Bi's in Bi₂Se₃ by over half.", "The gradients are those of the magnetic state, whose order, uneven filling of the orbitals or slight distortion can give a site a gradient or an asymmetry that the structure's symmetry forbids.", "The gradient at Ir depends on how its open d shell is filled, which spin–orbit coupling, left out here, can change. In our tests on four salts of Fe with nearly degenerate d orbitals, the splittings were mostly 1.6 to 3 times too large.", "The remaining notes are on the crystal's structure and ground state.", "The magnetic orders were compared without spin–orbit coupling, which is strong on Ir, and can change which is lowest.", "r²SCAN can choose the wrong magnetic order, or give one to a crystal that really has none."], "caution": "The crystal's structure or ground state is in some doubt; see the notes after the results.", "structure": {"cell": {"a": 4.978, "c": 8.902}, "sites": [["Mg", "2b", 0, 0, 0], ["Ge", "2c", "1/3", "2/3", 0.25], ["Ir", "2d", "2/3", "1/3", 0.25], ["O", "12i", 0.0056, 0.3561, 0.1352]], "relaxed_in": "r²SCAN", "starting_structure": "a calculated one from the Alexandria database"}, "values": {"sites": {"Ir": {"isomer_shift_mm_per_s": 0.78, "quadrupole_splitting_mm_per_s": 1.06, "Vzz_1e21_V_per_m2": 6.84, "asymmetry": 0.07, "Vzz_axis": "along c", "contact_hyperfine_field_T": null}}}, "ground_state": {"method": "r²SCAN", "program": "dft", "energy_above_hull_meV_per_atom": 70, "magnetic_order": "antiferromagnetic", "kind_of_order_is_decided_in_this_method": null}, "notes_on_the_results": {"notes": ["The parameters are for atoms at rest. Velocities are for the γ ray of 73 keV. The splitting has the sign of eQVzz, for the ground level's tabulated quadrupole moment Q of +751 mb (Stone, IAEA, INDC(NDS)-0833, 2021).", "At Ir the calculation gives a contact hyperfine field of size 70.8 T.", "By Löwdin's projections in the DFT code, Ir's d orbitals hold 6.57 electrons, and dxy + dx²−y² − (dxz + dyz)/2 − dz² is −0.08, with z along the axis of Vzz. These counts move charge from anions to cations, so they compare only between sites with like neighbours, and to about 0.03 electron. A positive imbalance makes Vzz more positive, but uneven p orbitals, which aren't counted, often outweigh it.", "The isomer shift is against Ir metal, from the density at the nucleus by a straight line that is fitted to the measured shifts of 7 sites. So few sites make the known error itself unsure, and five of them are complex ions, which we calculated in salts of our own choice.", "The remaining notes are on the crystal's structure and ground state.", "The magnetic order is undecided, since the states that were compared may fill their orbitals differently.", "Without a U, the gap in r²SCAN of a compound with moments on an open d shell can be several times too narrow.", "We don't give a verdict on whether the magnetic order is decided, which is in doubt."]}, "run_times": {"this_property": ["r²SCAN single point with electric field gradients (36 atoms, 108 k-points, spin-polarised): 50 s on 16 vCPUs (Intel Xeon).", "r²SCAN single point (36 atoms, 108 k-points, spin-polarised): 49 s on 16 vCPUs (AMD EPYC).", "Together these used 26 vCPU-minutes."]}}